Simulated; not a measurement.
{"formula": "LiZnI3", "space_group": "P-1", "property": "orbital make-up of the electronic states", "method": {"name": "r²SCAN+rVV10, with Löwdin's projections of the states", "program": "our DFT code", "known_error": "In our tests on 61 crystals, our DFT code and VASP agreed within 0.05 eV on a centre and 1 point on a share nine times in ten, but another choice of orbitals often changes a share by 10 to 60% of itself, and typically moves a centre by 0.1 eV, or by 0.3 for an early metal's d and 0.7 for a metal's p."}, "notes": ["Our DFT code projects the states on free atoms' orbitals, made orthogonal by Löwdin's method, and our own script averages over energy, so counts and shares are approximate.", "A shell's centre is the mean energy of the middle 80% of its filled states, over all its element's atoms, and its marks are the means around their 10% and 90% points. Its count includes its share of the bonds, so a formally empty shell has one too.", "In our tests against measurement (in arXiv:1505.05245 and arXiv:2007.11150), r²SCAN put the d states of Zn and Cd 1.6 to 3.2 eV too high.", "Energies are from the valence-band top, and states are counted down to −17 eV. A shell may have gaps between its marks, so its centre is a mean and needn't be a level. Weight in a distant band can pull a mark far out, and the centre too.", "The shares of the highest filled and the lowest empty state are means over any states that are degenerate with them. Those within 0.3 eV can differ, since a flatter band nearby can outweigh that state.", "These states are calculated without spin–orbit coupling, which would split I 5p.", "The remaining notes are on the crystal's structure and ground state.", "The gap of a halide in r²SCAN+rVV10 is typically 25 to 35% too narrow, by our tests.", "With spin–orbit coupling a gap in r²SCAN+rVV10 is usually too narrow, so it needn't be nearer the real one than the gap without."], "caution": "Some of these results are doubtful; see the notes after them.", "values": {"filled_shells": {"Zn 3d": {"electrons_per_atom": 10.0, "centre_eV": -6.29, "lower_mark_eV": -6.4, "upper_mark_eV": -6.2}, "I 5p": {"electrons_per_atom": 5.6, "centre_eV": -1.55, "lower_mark_eV": -3.4, "upper_mark_eV": -0.5}}, "shares_within_0.3_eV_of_the_valence_band_top_percent": {"I 5p": 98, "Zn 3d": 1, "the rest": 1}, "shares_within_0.3_eV_of_the_conduction_band_bottom_percent": {"I 5p": 32, "the rest": 68}, "shares_of_the_highest_filled_state_percent": {"I 5p": 98, "Zn 3d": 1, "the rest": 1}, "shares_of_the_lowest_empty_state_percent": {"I 5p": 30, "the rest": 70}}, "structure": {"cell": {"a": 7.585, "b": 7.54, "c": 7.154, "alpha": 91.98, "beta": 89.44, "gamma": 119.42}, "sites": [["Li", "2i", 0.1892, 0.1568, 0.1446], ["Zn", "2i", 0.1863, 0.5142, 0.8551], ["I", "2i", 0.1747, 0.1736, 0.7546], ["I", "2i", 0.1716, 0.518, 0.2324], ["I", "2i", 0.4762, 0.8341, 0.7274]], "relaxed_in": "r²SCAN+rVV10", "starting_structure": "a calculated one from the Alexandria database"}, "ground_state": {"method": "r²SCAN+rVV10", "program": "our DFT code", "energy_above_hull_meV_per_atom": 37, "magnetic_order": "none"}, "notes_on_the_results": {"notes": ["The rest of the states lies in shells that aren't named, such as most elements' outer s, or in no orbital, as between the atoms. At the conduction-band bottom it is so large that the named shells are a poor description. Most metals' empty p shells aren't projected on, so their neighbours' counts and shares take in part of that weight.", "The remaining notes are on the crystal's structure and ground state.", "The crystal's relaxation moved far from the starting structure."]}, "run_times": {"this_property": ["Our DFT code, r²SCAN+rVV10 single point with density of states (10 atoms, 4×4×4 k-mesh, 648-point k-mesh for the density of states): 85 s on 16 vCPUs (Intel Xeon)."]}}